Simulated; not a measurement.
{"formula": "La2Mg12In7", "space_group": "P-3", "property": "relaxed structure and formation energy", "method": {"name": "r²SCAN", "program": "dft", "known_error": "On alloys and other crystals with few anions or none in our tests, it missed measured formation enthalpies by 0.05 eV per atom and volumes by 1.5% on average. Its competing phases and elements may have used any of our builds. Put on one zero, their energies agreed within 0.13 meV per atom in nine of ten, but about one magnetic run in fifty ended in another state."}, "notes": ["A learned potential took the relaxation's first steps, and DFT finished it. No distortion of lower symmetry was looked for, except any that an order of spins or orbitals brings, so the crystal may be unstable against one.", "The hull is built from a list of measured and predicted phases of these elements, in the same method. Most of those were relaxed by a learned potential and then loosely by DFT, which in a few left the potential's cell as it was.", "The states at the Fermi level are averaged over about 0.1 eV.", "A label such as Mg1 counts that element's sites, in the structure's order.", "The formation energy is relative to double hcp La, hcp Mg and tetragonal In.", "Our list of phases has no other structure of this formula, so none was compared."], "values": {"formation_energy_eV_per_atom": -0.249, "energy_above_hull_meV_per_atom": 31, "cohesive_energy_eV_per_atom": 2.4, "band_gap_eV": 0.0, "states_at_fermi_level_per_eV_per_atom": 0.4, "unenhanced_sommerfeld_coefficient_mJ_per_K2_per_mol_of_atoms": 0.94, "density_g_per_cm3": 4.31, "volume_Å3_per_atom": 25.18, "magnetic_order": "none", "dimensions_of_bonding": 3, "is_polar": false, "nearest_neighbours_Å": {"Mg–In": 2.89, "La–In": 3.43}, "neighbours": {"La": "6 In (3 at 3.43 and 3 at 3.47 Å) and 12 Mg at 3.83 to 4.02 Å", "Mg1": "4 In at 2.89 to 2.95 Å, 5 Mg at 3.22 to 3.28 Å and 3 La (1 at 3.83, 1 at 3.89 and 1 at 3.92 Å) [distorted cuboctahedron]", "Mg2": "4 In at 2.93 to 3.01 Å, 7 Mg (1 at 3.22, 2 at 3.28 and 4 at 3.53 Å) and 1 La at 4.02 Å", "In1": "6 Mg at 2.93 Å", "In2": "7 Mg at 2.89 to 3.01 Å and 2 La at 3.43 and 3.47 Å"}, "lowest_mixture_of_other_formulas": [{"formula": "LaMg2In2", "space_group": "I4/mmm", "share_of_atoms": 0.476, "formation_energy_eV_per_atom": -0.46, "structure_is_from": "OQMD"}, {"formula": "Mg5In2", "space_group": "Ibam", "share_of_atoms": 0.333, "formation_energy_eV_per_atom": -0.119, "structure_is_from": "the Materials Project"}, {"formula": "Mg3In", "space_group": "Pm-3m", "share_of_atoms": 0.191, "formation_energy_eV_per_atom": -0.111, "structure_is_from": "the Materials Project"}], "energy_above_that_mixture_meV_per_atom": 31}, "structure": {"cell": {"a": 11.604, "c": 4.534}, "sites": [["La", "2d", "1/3", "2/3", 0.2384], ["Mg", "6g", 0.042, 0.4283, 0.7495], ["Mg", "6g", 0.1111, 0.2676, 0.2503], ["In", "1a", 0, 0, 0], ["In", "6g", 0.1343, 0.7103, 0.7459]], "relaxed_in": "r²SCAN", "before_relaxation": {"source": "a calculated one from the Alexandria database", "space_group": "P-3", "cell": {"a": 11.667, "c": 4.541}, "sites": [["La", "2d", "1/3", "2/3", 0.239], ["Mg", "6g", 0.0409, 0.4286, 0.7496], ["Mg", "6g", 0.1097, 0.2676, 0.2549], ["In", "1a", 0, 0, 0], ["In", "6g", 0.1365, 0.7113, 0.748]]}}, "notes_on_the_results": {"notes": ["The relaxed crystal is itself among the listed phases, one from Alexandria.", "No moments survive from a start with parallel spins."]}, "run_times": {"relaxation_and_ground_state": ["The learned potential PET-MAD, first guess at the structure, which DFT may not use (21 atoms): 12 s on 4 vCPUs (AMD EPYC).", "r²SCAN single point (21 atoms, 20 k-points, spin-polarised): 37 s on 4 vCPUs (AMD EPYC).", "r²SCAN single point, 3 runs (21 atoms): from 6 s (81 k-points, light settings) to 15 s (192 k-points) on 16 vCPUs (AMD EPYC), summing to 33 s.", "r²SCAN relaxation (21 atoms, 81 k-points, 5 steps): 12 s on 16 vCPUs (AMD EPYC).", "r²SCAN single point with band energies (21 atoms, 84 k-points, bands at 90 k-points): 18 s on 16 vCPUs (AMD EPYC).", "Together these used 20 vCPU-minutes."]}}